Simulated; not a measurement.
{"formula": "Ti3Sb", "space_group": "Pm-3n", "property": "surface energy and work function", "of": {"face": "(2 1 1)", "termination": "Ti, with TiSb at 0.53 Å beneath it as cut"}, "method": {"name": "r²SCAN on a slab", "program": "dft"}, "notes": ["The cut breaks 29.9 Ti–Ti (2.61 to 3.20 Å) and 23.9 Ti–Sb (2.92 Å) bonds per nm², for the two new faces together.", "The slab is bare and stoichiometric. A learned potential (PET-OMat) chose its cut and starting positions, from which r²SCAN relaxed it.", "The values leave out spin–orbit coupling.", "The remaining notes are on the crystal's structure and ground state.", "r²SCAN can give a metal moments that are too large, or that the real one lacks, and can choose the wrong order."], "caution": "Some of these results are doubtful; see the notes after them.", "structure": {"cell": {"a": 5.227}, "sites": [["Ti", "6c", 0.25, 0, 0.5], ["Sb", "2a", 0, 0, 0]], "relaxed_in": "r²SCAN", "starting_structure": "a measured one from the Crystallography Open Database", "slab": {"atoms": 40, "thickness_A": 10.7, "surface_cell": {"a": 7.39, "b": 9.05, "gamma": 90.0}}}, "values": {"surface_energy_J_per_m2": null, "work_function_eV": null}, "ground_state": {"method": "r²SCAN", "program": "dft", "energy_above_hull_meV_per_atom": 0, "magnetic_order": "ferromagnetic"}, "notes_on_the_results": {"notes": ["Those differ slightly, which adds to the error of any difference between the runs, and can by itself fail a check.", "The slab, or the cell that it's set against, may not have kept the crystal's state of spins and orbitals. So its figures are unreliable, and none is given as a value.", "The remaining notes are on the crystal's structure and ground state.", "Learned potentials relaxed some other structures of this formula and put them higher, and DFT didn't calculate them, so one may still be lower."], "on_the_method": {"known_error": "None applies, since it gives no value."}}, "run_times": {"this_property": ["The learned potential PET-OMat, first guess at the structure, which DFT may not use (8 atoms): 9 s on 4 vCPUs (AMD EPYC).", "The learned potential PET-OMat, screening and relaxations of candidate slabs, 3 runs (at most 96 atoms): from 46 s (1 face) to 2.0 min (8 faces) on 16 vCPUs (AMD EPYC), summing to 3.6 min.", "r²SCAN relaxation in a fixed cell (40 atoms, 20 k-points, spin-polarised, cell with vacuum, 4 steps): 15 min on 16 vCPUs (AMD EPYC).", "r²SCAN single point, 6 runs (spin-polarised): from 31 s (16 atoms, 832 k-points) to 2.7 min (40 atoms, 48 k-points, cell with vacuum) on 16 vCPUs (AMD EPYC), summing to 10 min.", "r²SCAN single point, 3 runs (8 atoms, spin-polarised): from 65 s (1,573 k-points) to 4.0 min (1,488 k-points) on 4 vCPUs (AMD EPYC), summing to 7.8 min.", "r²SCAN relaxation in a fixed cell, 4 runs (spin-polarised, cell with vacuum): from 66 s (16 atoms, 49 k-points, 5 steps) to 1.7 min (24 atoms, 35 k-points, 6 steps) on 16 vCPUs (AMD EPYC), summing to 5.7 min.", "Together these used 9.8 vCPU-hours.", "These runs were for 5 cuts of its faces together."]}}